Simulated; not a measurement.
{"formula": "C9H7BrN2O", "space_group": "P2_1/c", "property": "orbital make-up of the electronic states", "method": {"name": "r²SCAN+rVV10, with Löwdin's projections of the states", "program": "our DFT code", "known_error": "In our tests on 61 crystals, our DFT code and VASP agreed within 0.05 eV on a centre and 1 point on a share nine times in ten, but another choice of orbitals often changes a share by 10 to 60% of itself, and typically moves a centre by 0.1 eV, or by 0.3 for an early metal's d and 0.7 for a metal's p."}, "notes": ["Our DFT code projects the states on free atoms' orbitals, made orthogonal by Löwdin's method, and our own script averages over energy, so counts and shares are approximate.", "A shell's centre is the mean energy of the middle 80% of its filled states, over all its element's atoms, and its marks are the means around their 10% and 90% points. Its count includes its share of the bonds, so a formally empty shell has one too.", "What a shell has below the lowest energy that is counted, as in the 2s bands of N, O and F, is left out, so its count can be short.", "Energies are from the valence-band top, and states are counted down to −12 eV. A shell may have gaps between its marks, so its centre is a mean and needn't be a level. Weight in a distant band can pull a mark far out, and the centre too.", "The shares of the highest filled and the lowest empty state are means over any states that are degenerate with them. Those within 0.3 eV can differ, since a flatter band nearby can outweigh that state.", "The rest of the states lies in shells that aren't named, such as most elements' outer s, or in no orbital, as between the atoms.", "These states are calculated without spin–orbit coupling, which would split Br 4p.", "The remaining notes are on the crystal's structure and ground state.", "In a crystal of molecules, the gap in r²SCAN+rVV10 was typically 35 to 45% narrower than by G₀W₀ in our tests."], "values": {"filled_shells": {"C 2p": {"electrons_per_atom": 2.7, "centre_eV": -4.87, "lower_mark_eV": -9.6, "upper_mark_eV": -1.1}, "H 1s": {"electrons_per_atom": 0.7, "centre_eV": -5.54, "lower_mark_eV": -10.0, "upper_mark_eV": -3.0}, "O 2p": {"electrons_per_atom": 4.6, "centre_eV": -3.34, "lower_mark_eV": -6.6, "upper_mark_eV": -1.1}, "N 2p": {"electrons_per_atom": 3.3, "centre_eV": -4.14, "lower_mark_eV": -8.4, "upper_mark_eV": -1.2}, "Br 4p": {"electrons_per_atom": 5.0, "centre_eV": -2.0, "lower_mark_eV": -5.2, "upper_mark_eV": -0.6}}, "shares_within_0.3_eV_of_the_valence_band_top_percent": {"C 2p": 55, "Br 4p": 26, "N 2p": 9, "O 2p": 6, "H 1s": 1, "the rest": 1}, "shares_within_0.3_eV_of_the_conduction_band_bottom_percent": {"C 2p": 42, "N 2p": 36, "O 2p": 15, "H 1s": 2, "the rest": 5}, "shares_of_the_highest_filled_state_percent": {"C 2p": 57, "Br 4p": 27, "N 2p": 9, "O 2p": 5, "H 1s": 1, "the rest": 1}, "shares_of_the_lowest_empty_state_percent": {"C 2p": 40, "N 2p": 37, "O 2p": 15, "H 1s": 2, "the rest": 5}}, "structure": {"cell": {"a": 9.919, "b": 11.408, "c": 7.816, "beta": 101.66}, "sites": [["C", "4e", 0.0245, 0.0733, 0.1805], ["C", "4e", 0.044, 0.1651, 0.0557], ["C", "4e", 0.1363, 0.035, 0.6843], ["C", "4e", 0.2184, 0.6268, 0.3897], ["C", "4e", 0.2216, 0.7469, 0.36], ["C", "4e", 0.3271, 0.5716, 0.5012], ["C", "4e", 0.335, 0.6879, 0.9408], ["C", "4e", 0.4408, 0.6362, 0.581], ["C", "4e", 0.4443, 0.7444, 0.0478], ["H", "4e", 0.0405, 0.0773, 0.6241], ["H", "4e", 0.1382, 0.7105, 0.7711], ["H", "4e", 0.184, 0.5038, 0.0837], ["H", "4e", 0.2049, 0.1006, 0.7571], ["H", "4e", 0.3221, 0.0213, 0.0278], ["H", "4e", 0.3389, 0.5949, 0.9152], ["H", "4e", 0.4752, 0.0939, 0.8305], ["O", "4e", 0.1257, 0.0171, 0.2517], ["N", "4e", 0.0746, 0.23, 0.9568], ["N", "4e", 0.1062, 0.5568, 0.3013], ["Br", "4e", 0.3952, 0.1578, 0.3548]], "relaxed_in": "r²SCAN+rVV10", "starting_structure": "a measured one from the Crystallography Open Database"}, "ground_state": {"method": "r²SCAN+rVV10", "program": "our DFT code", "energy_above_hull_meV_per_atom": 343, "magnetic_order": "none"}, "notes_on_the_results": {"notes": ["The remaining notes are on the crystal's structure and ground state.", "Its volume ends 6% smaller than in the measured structure from which it began. The calculation leaves out thermal and zero-point expansion."]}, "run_times": {"this_property": ["Our DFT code, r²SCAN+rVV10 single point with density of states (80 atoms, 36 k-points, 240-point k-mesh for the density of states): 4.5 min on 16 vCPUs (Intel Xeon)."]}}